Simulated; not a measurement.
{"reaction": "GeH2Br2 → GeHBr2 + H", "what": "Loss of H from dibromogermane as a radical, in the gas", "about": "Each species is calculated as one uncharged molecule in vacuum, in its lowest form found, whatever its form in a real solid, liquid or vapour. Molecules are chosen to fill series, and some have never been made.", "series": ["Loss of H from MH2Br2 as a radical, in the gas", "Loss of H from GeH2Z2 as a radical, in the gas", "Loss of H from GeHₙBr₄₋ₙ as a radical, in the gas"], "method": {"program": "The DFT code, in Gaussian basis sets, with all electrons and scalar relativity (X2C).", "structures": "Shapes, conformers and spins were searched with the learned potential OrbMol-v2. The lowest few of each spin were then relaxed in PBE0-D3(BJ), which also gave the harmonic vibrations. That used x2c-TZVPPall on C and H, and the energies' basis on other atoms.", "energies": "Single points on those structures, each with a search for lower electronic states, in x2c-TZVPPall (quadruple zeta from K on) with added diffuse functions, and with no counterpoise correction. Open shells are unrestricted, and so is a singlet where that lowers it. Each species has the spin that is lowest in ωB97M-V, which is the main method. ωB97M(2) is a double hybrid.", "CCSD(T)": "On restricted Hartree–Fock orbitals, in x2c-TZVPPall, plus MP2's change on going to x2c-QZVPPall with added diffuse functions. Hf to Hg instead have cc-pwCVTZ-PP and cc-pwCVQZ-PP, with core potentials. The valence is correlated, with any shells just under it, and the rest is frozen. It isn't extrapolated to a complete basis.", "thermal_terms": "An ideal gas at 1 bar, of rigid rotors with PBE0-D3(BJ)'s unscaled harmonic vibrations. The entropy of modes under about 100 cm⁻¹ is damped by Grimme's formula. Only one conformer counts, so entropies and free energies of floppy molecules are rough. All the methods share these terms, and the spin–orbit shift.", "charges_and_bond_orders": "Intrinsic charges and spin populations come from the DFT code's own form of intrinsic atomic orbitals, and bond orders are Wiberg–Mayer indices in similar orbitals.", "spin_orbit_coupling": "Only degenerate radicals' first-order lowering is counted, from their PBE0 orbitals, or for a free atom from the DFT code's built-in PBE atom."}, "check_against_measurements": "On 36 measured main-group bond enthalpies (nearly all to H, halogens or alkyls, and none of them to Ga or In), ωB97M-V is off by a mean of 10 kJ/mol (3.1%), and passes the marks that were set beforehand. Its changes between like molecules are 18% off, and 40 of the 40 clear ones have the right sign. The other methods' mean errors are PBE0-D3(BJ) 4.7% on 39, r²SCAN-D4 5.4% on 39, ωB97M(2) 3.3%, CCSD(T) 3.3% on 38. Cases that the two ωB97M functionals were probably fitted to don't count for those.", "check_of_the_search": "Of 139 random reactions that were searched again, with 2.5 times the effort and other random starts, 0 of 263 species and 2 of 32 saddles came out over 4 kJ/mol lower. The largest fall in a barrier was 41 kJ/mol (13%). The reaction enthalpies moved by a mean of 0.1 kJ/mol (0.04%). That leaves out 1 whose repeat hadn't ended.", "products_less_reactants": {"enthalpy_at_298_K_kJ_per_mol": {"ωB97M-V": 326.7, "PBE0-D3(BJ)": 314.8, "r²SCAN-D4": 314.2, "ωB97M(2)": 334.4, "CCSD(T)": 336.9}, "agreement": "The 5 values agree on its sign. They span 23 kJ/mol, or 7% of ωB97M-V's.", "its_parts_kJ_per_mol": {"ωB97M-V electronic energy": 344.5, "spin–orbit shift": 0.0, "PBE0-D3(BJ) zero-point energy": -23.6, "heating to 298 K": 5.8}, "PBE0-D3(BJ)_entropy_at_298_K_J_per_mol_K": 125, "ωB97M-V_Gibbs_energy_at_1_bar_kJ_per_mol": {"298 K": 290, "500 K": 264, "700 K": 237}, "D3(BJ)_dispersion's_part_of_PBE0's_value_kJ_per_mol": 1.5}, "the_broken_bond_in_PBE0-D3(BJ)": {"ligand": "H", "distances_Å": {"Ge–H": 1.521}, "bond_order": 0.91, "relaxed_force_constant_N_per_m": 278, "ligand's_intrinsic_charge_e": -0.07, "ligand's_Bader_charge_e": -0.29, "electronic_energy_to_part_the_unrelaxed_fragments_kJ_per_mol": 333, "their_relaxation_afterwards_kJ_per_mol": {"the rest": -1, "the ligand": 0}}, "ceilings_on_the_rate": {"method": "A rough ceiling, as no path was searched: the equilibrium constant, times the rate at which the two products would rejoin if every collision of hard spheres 5 Å across did so, and at most kT/h. A barrier to rejoining, a change of spin or the need to line up makes the real rate lower, perhaps by powers of ten. It's the forward rate alone, in the high-pressure limit, so a small molecule at a reactor's pressure can be far slower, and a surface far faster. The rates aren't checked against measurements, and an error of 10 kJ/mol changes one 8-fold at 300 °C. The methods share their entropies, whose error can be tenfold too, and isn't in the spread.", "200 °C": {"log10_of_the_rate_per_s": {"ωB97M-V": -18.9, "PBE0-D3(BJ)": -17.6, "r²SCAN-D4": -17.5, "ωB97M(2)": -19.8, "CCSD(T)": -20.0}, "spread_across_methods_in_powers_of_ten": 2.5, "in_ωB97M-V": {"set_by": "the products' parting", "ΔH_kJ_per_mol": 329, "log10_of_the_prefactor_of_exp(−ΔH/RT)_per_s": 17.4}}, "300 °C": {"log10_of_the_rate_per_s": {"ωB97M-V": -12.6, "PBE0-D3(BJ)": -11.5, "r²SCAN-D4": -11.5, "ωB97M(2)": -13.3, "CCSD(T)": -13.6}, "spread_across_methods_in_powers_of_ten": 2.1, "in_ωB97M-V": {"set_by": "the products' parting", "ΔH_kJ_per_mol": 330, "log10_of_the_prefactor_of_exp(−ΔH/RT)_per_s": 17.4}}, "400 °C": {"log10_of_the_rate_per_s": {"ωB97M-V": -8.2, "PBE0-D3(BJ)": -7.3, "r²SCAN-D4": -7.2, "ωB97M(2)": -8.8, "CCSD(T)": -9.0}, "spread_across_methods_in_powers_of_ten": 1.8, "in_ωB97M-V": {"set_by": "the products' parting", "ΔH_kJ_per_mol": 330, "log10_of_the_prefactor_of_exp(−ΔH/RT)_per_s": 17.5}}}, "species": [{"species": "GeH2Br2", "name": "dibromogermane", "formula": "H2Br2Ge", "spin": "singlet", "starts_relaxed": {"by the learned potential": 16, "by DFT, until clearly higher": 3}, "in_PBE0-D3(BJ)": {"bonds_to_the_centre": [{"ligand": "H", "count": 2, "distances_Å": {"Ge–H": 1.52}, "bond_order": 0.91, "relaxed_force_constant_N_per_m": 278, "ligand's_intrinsic_charge_e": -0.07}, {"ligand": "Br", "count": 2, "distances_Å": {"Ge–Br": 2.291}, "bond_order": 0.94, "relaxed_force_constant_N_per_m": 214, "ligand's_intrinsic_charge_e": -0.25}], "angles_degrees": {"Br–Ge–Br": [109], "Br–Ge–H": [108], "H–Ge–H": [115]}, "centre's_charge_e": {"intrinsic": 0.63, "Bader": 1.52}, "dipole_moment_D": 1.72, "highest_filled_level_eV": -8.46, "orbital_gap_eV": 6.95, "zero_point_energy_kJ_per_mol": 46.6, "entropy_at_298_K_J_per_mol_K": 323, "strongest_harmonic_infrared_bands_[cm⁻¹,km/mol]": [[321, 60], [752, 152], [847, 80], [2174, 52], [2192, 59]], "atoms_Å": "Ge 0.000 0.000 0.000; H 0.358 -1.472 0.126; H 0.028 0.562 -1.413; Br 1.482 1.201 1.268; Br -2.112 0.291 0.837"}}, {"species": "GeHBr2", "name": "dibromohydridogermanium", "formula": "HBr2Ge", "spin": "doublet", "⟨S²⟩_in_ωB97M-V": 0.754, "starts_relaxed": {"by the learned potential": 16, "by DFT, until clearly higher": 3}, "in_PBE0-D3(BJ)": {"bonds_to_the_centre": [{"ligand": "H", "count": 1, "distances_Å": {"Ge–H": 1.551}, "bond_order": 0.9, "relaxed_force_constant_N_per_m": 232, "ligand's_intrinsic_charge_e": -0.06}, {"ligand": "Br", "count": 2, "distances_Å": {"Ge–Br": 2.306}, "bond_order": 1.02, "relaxed_force_constant_N_per_m": 196, "ligand's_intrinsic_charge_e": -0.21}], "angles_degrees": {"Br–Ge–Br": [110], "Br–Ge–H": [107]}, "centre's_charge_e": {"intrinsic": 0.48, "Bader": 1.16}, "centre's_intrinsic_spin_population": 0.66, "dipole_moment_D": 1.49, "highest_filled_level_eV": -6.97, "orbital_gap_eV": 2.93, "zero_point_energy_kJ_per_mol": 23.0, "entropy_at_298_K_J_per_mol_K": 333, "strongest_harmonic_infrared_bands_[cm⁻¹,km/mol]": [[281, 12], [311, 61], [543, 4], [624, 40], [1994, 71]], "atoms_Å": "Ge 0.000 0.000 0.000; H 1.158 -0.893 -0.518; Br 0.786 2.167 0.049; Br -0.482 -0.695 2.145"}}, {"species": "H", "name": "hydrogen atom", "formula": "H", "smiles": "[H]", "spin": "doublet", "⟨S²⟩_in_ωB97M-V": 0.75}], "run_times": ["search over shapes, conformers and spins, with the learned potential OrbMol-v2, 2 runs (4 to 5 atoms): 20 to 27 s each on 4 vCPUs (AMD EPYC).", "PBE0-D3(BJ) relaxations and vibrations, in the DFT code, 3 runs (1 to 5 atoms): 4 to 331 s each on 4 vCPUs (AMD EPYC, Intel Xeon).", "single points in four functionals, with PBE0's charges and bond orders, in the DFT code, 3 runs (1 to 5 atoms): 7 to 65 s each on 4 vCPUs (AMD EPYC, Intel Xeon).", "CCSD(T) in a triple-zeta basis, and MP2 in a quadruple-zeta one, in the DFT code, 2 runs (4 to 5 atoms): 24 to 62 s each on 8 vCPUs (AMD EPYC).", "CCSD(T) in a triple-zeta basis, and MP2 in a quadruple-zeta one, in the DFT code (1 atoms): 2 s on 4 vCPUs (AMD EPYC).", "PBE0-D3(BJ) single points of the two unrelaxed fragments, in the DFT code (4 atoms): 7 s on 4 vCPUs (AMD EPYC)."]}